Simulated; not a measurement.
{"series": "A free film of polar orthorhombic (Pca2₁) Hf0.5Zr0.5O2 with (111) faces, 5 layers of cations thick, at its crystal's own lattice, with n × (F⁻ added on the polarisation's positive face and O replaced by F on its negative one) in the cell", "what_changes": "the number n", "about": "These values are gathered from the members' own records, and the series may have further members that aren't given here. A pair of members is compared in the methods that have both. The methods disagree on it if two put it in opposite orders, each by more than any stated margin, and it's otherwise too close to tell if one is within that margin. Signs are counted likewise. A percentage is null where the mean size is within the margin. Agreement between methods doesn't show that they're right.", "quantities": [{"quantity": "the film's energy over the compound's usual crystal, against free HF and H2O at 0 K, in meV per cation", "methods_and_checks": ["Single points, in VASP unless another code is named, on r²SCAN+rVV10 structures that the learned potential PET-MAD searched, at 0 K with static nuclei. One-shot HSE06 is HSE06's energy and levels on r²SCAN+rVV10's orbitals, without self-consistency. It hasn't been checked against measurements. A search with twice the effort, from another seed, found a lower form, by over 0.02 J/m², in 3 of 34 films with an ending or moved ions that keep their phase. The largest gain was 0.09 J/m², or 8% of their mean surface energy. The records give the forms so found, but a film with no such start may have missed as much."], "members": [{"member": "n = 1", "r²SCAN+rVV10": 337.9, "r²SCAN": 289.5, "PBEsol": 284.6, "LDA": 325.9, "one-shot HSE06": 281.9}, {"member": "n = 2", "note": "It has left its phase, as it was cut.", "r²SCAN+rVV10": 201.6, "r²SCAN": 165.5, "PBEsol": 167.9, "LDA": 183.8, "one-shot HSE06": 178.7}], "agreement": {"margin": 3.0, "all methods": {"on_each_member's_sign": {"agree": 2, "disagree": 0}, "on_each_pair's_order": {"agree": 1, "disagree": 0}}, "r²SCAN against r²SCAN+rVV10": {"on_each_member's_sign": {"agree": 2, "disagree": 0}, "on_each_pair's_order": {"agree": 1, "disagree": 0}, "mean_difference": -42.2, "mean_absolute_difference_as_percent_of_the_mean_size": 15.7, "mean_absolute_difference_in_changes_between_members_as_percent_of_their_mean_size": 9.0}, "PBEsol against r²SCAN+rVV10": {"on_each_member's_sign": {"agree": 2, "disagree": 0}, "on_each_pair's_order": {"agree": 1, "disagree": 0}, "mean_difference": -43.5, "mean_absolute_difference_as_percent_of_the_mean_size": 16.1, "mean_absolute_difference_in_changes_between_members_as_percent_of_their_mean_size": 14.4}, "LDA against r²SCAN+rVV10": {"on_each_member's_sign": {"agree": 2, "disagree": 0}, "on_each_pair's_order": {"agree": 1, "disagree": 0}, "mean_difference": -14.9, "mean_absolute_difference_as_percent_of_the_mean_size": 5.5, "mean_absolute_difference_in_changes_between_members_as_percent_of_their_mean_size": 4.3}, "one-shot HSE06 against r²SCAN+rVV10": {"on_each_member's_sign": {"agree": 2, "disagree": 0}, "on_each_pair's_order": {"agree": 1, "disagree": 0}, "mean_difference": -39.5, "mean_absolute_difference_as_percent_of_the_mean_size": 14.6, "mean_absolute_difference_in_changes_between_members_as_percent_of_their_mean_size": 24.3}}}, {"quantity": "the film's gap, in eV", "methods_and_checks": ["Single points, in VASP unless another code is named, on r²SCAN+rVV10 structures that the learned potential PET-MAD searched, at 0 K with static nuclei. One-shot HSE06 is HSE06's energy and levels on r²SCAN+rVV10's orbitals, without self-consistency. The crystals' ionisation energies in HSE06, one-shot or self-consistent, against 9 from photoemission on oxides and GaN: 7% off on average (our mark is 10%), and 3 are too large in size; the changes between them are 71% off (mark 50%), and 24 of 27 go the right way. This missed our marks. A search with twice the effort, from another seed, found a lower form, by over 0.02 J/m², in 3 of 34 films with an ending or moved ions that keep their phase. The largest gain was 0.09 J/m², or 8% of their mean surface energy. The records give the forms so found, but a film with no such start may have missed as much. One-shot gaps are wider than self-consistent ones by 10% in TiO2, 32% in CeO2, and within 5% of them in our other compounds that had both."], "members": [{"member": "n = 1", "r²SCAN+rVV10": 4.3, "one-shot HSE06": 5.54}, {"member": "n = 2", "note": "It has left its phase, as it was cut.", "r²SCAN+rVV10": 4.31, "one-shot HSE06": 5.5}], "agreement": {"margin": 0.05, "one-shot HSE06 against r²SCAN+rVV10": {"on_each_member's_sign": {"agree": 2, "disagree": 0}, "on_each_pair's_order": {"agree": 0, "disagree": 0, "too_close_to_tell": 1}, "mean_difference": 1.22, "mean_absolute_difference_as_percent_of_the_mean_size": 28.2, "mean_absolute_difference_in_changes_between_members_as_percent_of_their_mean_size": null}}}, {"quantity": "the energy of the change from the bare film, against free HF and H2O at 0 K, in eV for each pair of charges", "methods_and_checks": ["Single points, in VASP unless another code is named, on r²SCAN+rVV10 structures that the learned potential PET-MAD searched, at 0 K with static nuclei. One-shot HSE06 is HSE06's energy and levels on r²SCAN+rVV10's orbitals, without self-consistency. It hasn't been checked against measurements. A search with twice the effort, from another seed, found a lower form, by over 0.02 J/m², in 3 of 34 films with an ending or moved ions that keep their phase. The largest gain was 0.09 J/m², or 8% of their mean surface energy. The records give the forms so found, but a film with no such start may have missed as much."], "members": [{"member": "n = 1", "r²SCAN+rVV10": -3.433, "r²SCAN": -3.312, "PBEsol": -3.062, "LDA": -3.359, "one-shot HSE06": -3.023}, {"member": "n = 2", "note": "It has left its phase, as it was cut.", "r²SCAN+rVV10": -3.08, "r²SCAN": -2.896, "PBEsol": -2.699, "LDA": -3.1, "one-shot HSE06": -2.543}], "agreement": {"margin": 0.03, "all methods": {"on_each_member's_sign": {"agree": 2, "disagree": 0}, "on_each_pair's_order": {"agree": 1, "disagree": 0}}, "r²SCAN against r²SCAN+rVV10": {"on_each_member's_sign": {"agree": 2, "disagree": 0}, "on_each_pair's_order": {"agree": 1, "disagree": 0}, "mean_difference": 0.153, "mean_absolute_difference_as_percent_of_the_mean_size": 4.7, "mean_absolute_difference_in_changes_between_members_as_percent_of_their_mean_size": 17.8}, "PBEsol against r²SCAN+rVV10": {"on_each_member's_sign": {"agree": 2, "disagree": 0}, "on_each_pair's_order": {"agree": 1, "disagree": 0}, "mean_difference": 0.376, "mean_absolute_difference_as_percent_of_the_mean_size": 11.5, "mean_absolute_difference_in_changes_between_members_as_percent_of_their_mean_size": 2.8}, "LDA against r²SCAN+rVV10": {"on_each_member's_sign": {"agree": 2, "disagree": 0}, "on_each_pair's_order": {"agree": 1, "disagree": 0}, "mean_difference": 0.027, "mean_absolute_difference_as_percent_of_the_mean_size": 1.4, "mean_absolute_difference_in_changes_between_members_as_percent_of_their_mean_size": 26.6}, "one-shot HSE06 against r²SCAN+rVV10": {"on_each_member's_sign": {"agree": 2, "disagree": 0}, "on_each_pair's_order": {"agree": 1, "disagree": 0}, "mean_difference": 0.473, "mean_absolute_difference_as_percent_of_the_mean_size": 14.5, "mean_absolute_difference_in_changes_between_members_as_percent_of_their_mean_size": 36.0}}}, {"quantity": "the vacuum's level beside the polarisation's negative face, over that beside its positive one, in eV", "methods_and_checks": ["Single points, in VASP unless another code is named, on r²SCAN+rVV10 structures that the learned potential PET-MAD searched, at 0 K with static nuclei. One-shot HSE06 is HSE06's energy and levels on r²SCAN+rVV10's orbitals, without self-consistency. It hasn't been checked against measurements. A search with twice the effort, from another seed, found a lower form, by over 0.02 J/m², in 3 of 34 films with an ending or moved ions that keep their phase. The largest gain was 0.09 J/m², or 8% of their mean surface energy. The records give the forms so found, but a film with no such start may have missed as much."], "members": [{"member": "n = 1", "r²SCAN+rVV10": -0.49, "r²SCAN": -0.5, "PBEsol": -0.44, "LDA": -0.42}, {"member": "n = 2", "note": "It has left its phase, as it was cut.", "r²SCAN+rVV10": 0.02, "r²SCAN": 0.02, "PBEsol": 0.02, "LDA": 0.02}], "agreement": {"margin": 0.05, "all methods": {"on_each_member's_sign": {"agree": 1, "disagree": 0, "too_close_to_tell": 1}, "on_each_pair's_order": {"agree": 1, "disagree": 0}}, "r²SCAN against r²SCAN+rVV10": {"on_each_member's_sign": {"agree": 1, "disagree": 0, "too_close_to_tell": 1}, "on_each_pair's_order": {"agree": 1, "disagree": 0}, "mean_difference": -0.005, "mean_absolute_difference_as_percent_of_the_mean_size": 2.0, "mean_absolute_difference_in_changes_between_members_as_percent_of_their_mean_size": 2.0}, "PBEsol against r²SCAN+rVV10": {"on_each_member's_sign": {"agree": 1, "disagree": 0, "too_close_to_tell": 1}, "on_each_pair's_order": {"agree": 1, "disagree": 0}, "mean_difference": 0.025, "mean_absolute_difference_as_percent_of_the_mean_size": 9.8, "mean_absolute_difference_in_changes_between_members_as_percent_of_their_mean_size": 9.8}, "LDA against r²SCAN+rVV10": {"on_each_member's_sign": {"agree": 1, "disagree": 0, "too_close_to_tell": 1}, "on_each_pair's_order": {"agree": 1, "disagree": 0}, "mean_difference": 0.035, "mean_absolute_difference_as_percent_of_the_mean_size": 13.7, "mean_absolute_difference_in_changes_between_members_as_percent_of_their_mean_size": 13.7}}}]}